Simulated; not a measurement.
{"formula": "MgTiIrGa", "space_group": "F-43m", "property": "orbital make-up of the electronic states", "method": {"name": "r²SCAN, with Löwdin's projections of the states", "program": "our DFT code", "known_error": "In our tests on 61 crystals, our DFT code and VASP agreed within 0.05 eV on a centre and 1 point on a share nine times in ten, but another choice of orbitals often changes a share by 10 to 60% of itself, and typically moves a centre by 0.1 eV, or by 0.3 for an early metal's d and 0.7 for a metal's p."}, "notes": ["Our DFT code projects the states on free atoms' orbitals, made orthogonal by Löwdin's method, and our own script averages over energy, so counts and shares are approximate.", "A shell's centre is the mean energy of the middle 80% of its filled states, over all its element's atoms, and its marks are the means around their 10% and 90% points. Its count includes its share of the bonds, so a formally empty shell has one too.", "Energies are from the Fermi level, and states are counted down to −12 eV, or −17 for Ti 3d, Ga 4s and Ga 4p. A shell may have gaps between its marks, so its centre is a mean and needn't be a level. Weight in a distant band can pull a mark far out, and the centre too.", "Densities of states are of both spins, and are converged to about 5%, except beside narrow peaks and in dips. Those at the Fermi level are averaged over about 0.1 eV, so beside a steep edge they take in its tail.", "The rest of the states lies in shells that aren't named, such as most elements' outer s, or in no orbital, as between the atoms. Most metals' empty p shells aren't projected on, so their neighbours' counts and shares take in part of that weight.", "These states are calculated without spin–orbit coupling, which would split Ir 5d."], "values": {"filled_shells": {"Ti 3d": {"electrons_per_atom": 3.0, "centre_eV": -2.1, "lower_mark_eV": -4.9, "upper_mark_eV": -0.3}, "Ir 5d": {"electrons_per_atom": 8.2, "centre_eV": -3.07, "lower_mark_eV": -4.4, "upper_mark_eV": -1.6}, "Ga 4s": {"electrons_per_atom": 1.3, "centre_eV": -7.35, "lower_mark_eV": -8.9, "upper_mark_eV": -2.8}, "Ga 4p": {"electrons_per_atom": 2.8, "centre_eV": -3.45, "lower_mark_eV": -5.9, "upper_mark_eV": -1.0}}, "states_at_the_fermi_level_per_eV_per_atom": 0.32, "mean_states_per_eV_per_atom_in_ranges_from_the_fermi_level": {"−1.5 to 0 eV": 0.5, "−0.3 to 0 eV": 0.47, "0 to 0.3 eV": 0.19, "0 to 1.5 eV": 0.74}, "shares_at_the_fermi_level_percent": {"Ti 3d": 48, "Ir 5d": 29, "Ga 4p": 6, "Ga 4s": 4, "the rest": 12}, "states_at_the_fermi_level_per_eV_per_atom_of_its_element": {"Ti 3d": 0.62, "Ir 5d": 0.36, "Ga 4s": 0.055, "Ga 4p": 0.08}}, "structure": {"cell": {"a": 6.247}, "sites": [["Mg", "4a", 0, 0, 0], ["Ti", "4b", 0.5, 0.5, 0.5], ["Ir", "4c", 0.25, 0.25, 0.25], ["Ga", "4d", 0.75, 0.75, 0.75]], "relaxed_in": "r²SCAN", "starting_structure": "a calculated one from the Open Quantum Materials Database"}, "ground_state": {"method": "r²SCAN", "program": "our DFT code", "energy_above_hull_meV_per_atom": 87, "magnetic_order": "none"}, "notes_on_the_results": {"notes": ["Within 1.5 eV of the Fermi level the density of states, per eV and atom and averaged over about 0.1 eV, is highest (1.42) at +1.25 eV. Within 1.5 eV of the Fermi level it is lowest (0.16) at +0.20 eV."]}, "run_times": {"this_property": ["Our DFT code, r²SCAN single point with density of states (4 atoms, 10×10×10 k-mesh, 18×18×18 k-mesh for the density of states): 18 s on 4 vCPUs (AMD EPYC)."]}}